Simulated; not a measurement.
{"fragment": "Rh(acac)(CO)2", "formula": "RhC7H7O4", "covered_by": "CO*, 13 in the cell, or 7.3 a nm²", "abbreviations": {"acac": "acetylacetonate, C5H7O2"}, "face": "Rh(211)", "about": "Part of a network of reactions for the thermal atomic layer deposition of Rh on itself. The slab was cut from the crystal at rev-vdW-DF2's lattice (a = 3.811 Å), and is 8.4 Å thick, with its lowest 50% of atoms held. It has (111) terraces three atoms wide, between (100) steps. In rev-vdW-DF2's tests of this slab with Cl, CO and an adatom, a finer k-mesh than the energies' moved an energy of adsorption by up to 0.02 eV (1.3%), a wider cell (where the site was the same) by 0.006 eV (0.4%), and more held layers by 0.03 eV (1.7%), where the percentages are of those energies' mean size. The clean slab has no moment in rev-vdW-DF2, but r²SCAN+rVV10 has a magnetic state that is 2 meV an atom lower, which isn't used.", "method": "Plane-wave PAW DFT in our DFT code. rev-vdW-DF2 made the structures and vibrations, from starts that learned potentials proposed, and r²SCAN+rVV10, optB88-vdW and RPBE are single points on those structures. optB88-vdW is close kin to rev-vdW-DF2, so their agreement shows little. RPBE has no dispersion, so it binds large fragments too weakly, to the slab and to each other. A star marks what is adsorbed. Energies are electronic, with no zero-point energy unless they say so. PET-MAD ran with D3 dispersion. The slab is Rh120, with its lowest 60 atoms held, in a cell of 1.78 nm² by 27.5 Å, with a dipole correction. Its k-mesh is 2×2 shifted for structures and 2×2 shifted for energies, which are extrapolated from a Gaussian smearing of 0.2 eV. Each energy had a search for lower electronic states. rev-vdW-DF2's also tested for a magnet, and the other methods have spin only where it found one. In a bond or a structure the slab's atoms are marked (s) and the layer's (l), and z is from the slab's highest atom under the layer alone. Atoms count as bonded within 1.22 times the sum of their covalent radii plus 0.1 Å, and hollows of different stacking aren't told apart. Wavenumbers are with the slab held still, so by the reduced mass the stretch of a bond to one of its atoms is too low, by up to about half where that atom is much the lighter. The layer is held still too, so the stretch of a heavy atom's bond to one of its light atoms can be several times too low. The layer's copies are spectators, and whatever the equation names is added to them. Every structure has that same count, which stay whole on the slab but are arranged anew, and its energy is taken against the layer alone, as its own search arranged it, which needn't be the lowest way. What is added can squeeze the spectators into the rest of a small cell, which can cost more than on a wide face at this coverage. Only a metal atom that is added, bare or in a complex, may bond to spectators, and not if one of its ligands is their like. Any other bond to one counts as another species, and so as another step. Whether such a layer would form, or last at a process's temperature, isn't tested here.", "the_layer_alone_in_rev-vdW-DF2": {"copies_by_their_bonds": {"C to 2 Rh": 9, "C to 3 Rh": 4}}, "known_errors": ["Against 9 binding energies of H, O and small molecules on Ru, Rh and Ir, derived from measurements, the mean absolute error was 0.33 eV (29% of the mean size) in rev-vdW-DF2, 0.49 (43%) in r²SCAN+rVV10, 0.33 (29%) in optB88-vdW and 0.29 (25%) in RPBE. In rev-vdW-DF2, all of them were too strong. RPBE's error is mostly that of NH₃ and two alkanes, which it binds too weakly or not at all. In rev-vdW-DF2, 7 differences between them of over 0.2 eV (0.61 on average) were 25% off, and 100% had the right sign. So rev-vdW-DF2 missed our pass mark (0.2 eV and 25%, with differences under 50% off and 85% right in sign). Trends between faces are barely tested. No measured case had a halogen, a precursor or a large ligand, or was on Mo or a compound.", "In all 26 whole reactions that were checked against tabulated enthalpies (of metal halides, carbonyls and RuO₄), all four methods put the way from the gaseous precursor to the film too far uphill, by a mean 1.6 to 1.9 eV a molecule (47% to 57% of the mean size). Their spread doesn't show this error, and how it's shared among the steps is unknown.", "That check is of clean faces. Among spectators only two values were checked, water's binding among O on Ru and CO's barrier to burning among O on Rh (with 0.44 of a layer, against the measured 0.5), and the mean absolute error was 0.18 eV (20% of the mean size) in rev-vdW-DF2, 0.33 (37%) in r²SCAN+rVV10, 0.18 (21%) in optB88-vdW and 0.27 (30%) in RPBE. These are too few for a pass.", "A lower arrangement may exist. A fragment that is no step's reactant has seldom had such a start.", "Of 161 random states and tops on covered faces, a search twice as long from another seed found one lower by over 0.1 eV for 29 (18%), by 1.12 eV at most, and only a higher one for 25. It found one for 1 of the 2 that had none.", "In 14 random cases with no spin in the narrower cells, VASP's r²SCAN+rVV10 gave the saddles' heights over their two ends within 0.008 eV of this program's on average (1.0% of their mean size), and 0.04 eV at worst."], "search": "The learned potential PET-MAD relaxed 56 starts, and then 32 changes to the lowest. The starts brought the free molecule down onto the layer or into a hole in it, or took its poses from the clean face, so a lower form may lie behind a barrier. Some were set aside, as it bonded to a spectator (1 start). Another learned potential relaxed the lowest again. DFT relaxed 6 of the proposed structures.", "reaction": "Rh(acac)(CO)2(g) → Rh(acac)(CO)2*", "its_energy_eV": {"covered": {"rev-vdW-DF2": -2.35, "r²SCAN+rVV10": -3.1, "optB88-vdW": -2.4, "RPBE": 1.51, "range": "4.61 eV, 197% of their mean size (0.75 eV without RPBE)", "signs": "differ, but only by RPBE's"}, "clean": {"rev-vdW-DF2": -4.12, "r²SCAN+rVV10": -4.77, "optB88-vdW": -4.07, "RPBE": -1.68}}, "rise_from_the_clean_face_eV": {"rev-vdW-DF2": 1.77, "r²SCAN+rVV10": 1.67, "optB88-vdW": 1.68, "RPBE": 3.19, "range": "1.52 eV, 73% of their mean size (0.10 eV without RPBE)", "signs": "agree"}, "entrance": "PET-MAD pressed the molecule through the layer onto the slab and lifted it off in several ways, and DFT relaxed only the highest point of the lowest one or two, with the height of its centre held and springs that keep its bonds from stretching far, which can raise it. A point whose layer then moved by over 0.8 Å is passed over, so the easiest way in may be lower. It lay 4.8 Å from the slab, and at -0.30 eV against the free molecule in rev-vdW-DF2. So no clear barrier over the gas was seen, but the potential may hide one further in.", "in_rev-vdW-DF2": {"bonded": "Rh to 4 Rh; O to 1 Rh; C to 1 Rh (×3)", "bonded_on_the_clean_face": "Rh to 5 Rh; C to 1 Rh (×4); O to 1 Rh", "bonds_to_the_slab_Å": {"Rh1–Rh(s)": [2.63, 2.77, 2.83, 2.88], "O7–Rh(s)": [2.21], "C8–Rh(s)": [2.26], "C16–Rh(s)": [1.93], "C18–Rh(s)": [1.96]}, "own_bonds_Å": {"C2–C6": 1.49, "Rh1–O7": 2.14, "C6–O7": 1.3, "C6–C8": 1.44, "C8–C10": 1.44, "C10–C11": 1.5, "Rh1–O15": 2.16, "C10–O15": 1.28, "Rh1–C16": 2.05, "C16–O17": 1.17, "Rh1–C18": 2.06, "C18–O19": 1.17}, "bader_charge_e": -0.12, "bader_charges_e": {"Rh1": 0.57, "C2": 0.01, "C6": 0.7, "O7": -1.05, "C8": -0.1, "C10": 0.76, "C11": -0.0, "O15": -1.08, "C16": 0.85, "O17": -1.05, "C18": 0.87, "O19": -1.04}, "work_function_eV": {"the_layer_alone": 6.81, "with_it": 6.12}, "wavenumbers_cm-1": "63 73 79 88 101 106 116 139 148 151 174 200 201 209 237 243 254 281 356 364 383 401 412 420 445 458 496 553 574 652 863 904 938 970 982 994 1000 1175 1217 1319 1324 1351 1366 1376 1402 1409 1434 1450 1821 1860 2794 2946 2947 2999 3044 3075 3080", "to_the_nearest_spectators_Å": ["C18–C(l) 2.69", "H13–C(l) 2.88", "O17–C(l) 2.89"], "structure_Å": "Rh1 0.00 0.00 1.01; C2 -2.44 -2.69 3.50; H3 -3.03 -3.57 3.19; H4 -3.11 -1.86 3.72; H5 -1.89 -2.99 4.40; C6 -1.47 -2.31 2.44; O7 -1.56 -1.10 1.98; C8 -0.44 -3.23 2.05; H9 -0.47 -4.16 2.62; C10 0.91 -2.86 1.69; C11 1.97 -3.87 2.01; H12 2.47 -3.57 2.95; H13 2.78 -3.86 1.24; H14 1.57 -4.88 2.11; O15 1.29 -1.71 1.27; C16 1.62 1.23 1.19; O17 1.92 1.68 2.24; C18 -1.15 1.59 1.62; O19 -1.04 2.12 2.65; Rh(s) 0.19 -0.78 -1.64; Rh(s) 2.02 1.02 -0.69; Rh(s) -1.98 -1.25 -0.19; Rh(s) -2.30 1.44 0.05; Rh(s) -1.30 -3.79 0.04; C(l) -3.59 2.64 1.17; C(l) 5.64 -3.73 1.45; C(l) 4.69 1.53 1.44"}, "notes": ["Rh(acac)(CO)2* is bound differently on the clean face (Rh to 5 Rh; C to 1 Rh (×4); O to 1 Rh), so the two faces' values are of unlike states."], "doubts": ["Some of these results are doubtful; see the notes after them."], "notes_on_the_results": {"doubts": ["In rev-vdW-DF2 1 of 4 starts of Rh(acac)(CO)2* on the clean face didn't stay as they were. The lowest of those became Rh(CO)2* + acac*, 0.12 eV above the given state, which may be short-lived."]}, "run_times": ["a search for a fragment's layers with the learned potential PET-MAD (192 atoms): 8,826 s on 16 vCPUs (AMD EPYC).", "anneals by molecular dynamics, and relaxations with a learned potential, and not DFT (146 atoms): 90 s on one shared H100.", "relaxations with a learned potential, and not DFT, 2 runs (146 to 165 atoms): 2 to 4 s each on one shared H100.", "rev-vdW-DF2 relaxation of a slab in our DFT code, 10 runs (146 to 165 atoms): 480 to 3,296 s each on 16 vCPUs (AMD EPYC, Intel Xeon).", "rev-vdW-DF2 single point on a slab in our DFT code, with a search for lower electronic states, 8 runs (146 to 165 atoms): 87 to 825 s each on 16 vCPUs (AMD EPYC, Intel Xeon).", "a search for a fragment's poses with the learned potential PET-MAD (139 atoms): 3,002 s on 16 vCPUs (Intel Xeon).", "a search for a fragment's poses among spectators with the learned potential PET-MAD (165 atoms): 2,205 s on 16 vCPUs (AMD EPYC).", "r²SCAN+rVV10 single point on a slab in our DFT code, with a search for lower electronic states, 4 runs (146 to 165 atoms): 307 to 1,277 s each on 16 vCPUs (AMD EPYC, Intel Xeon).", "optB88-vdW single point on a slab in our DFT code, with a search for lower electronic states, 4 runs (146 to 165 atoms): 117 to 857 s each on 16 vCPUs (AMD EPYC).", "RPBE single point on a slab in our DFT code, with a search for lower electronic states, 4 runs (146 to 165 atoms): 77 to 1,383 s each on 16 vCPUs (AMD EPYC, Intel Xeon).", "rev-vdW-DF2 force constants of an adsorbate by finite differences in our DFT code, 4 runs (165 atoms): 1,889 to 3,770 s each on 16 vCPUs (AMD EPYC, Intel Xeon).", "rev-vdW-DF2 relaxation with a molecule's height held in our DFT code, with the learned potential PET-MAD choosing the steps, 2 runs (165 atoms): 1,899 to 2,780 s each on 16 vCPUs (Intel Xeon)."]}